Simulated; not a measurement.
{"formula": "Sr2Ge2Si", "space_group": "C2/m", "property": "relaxed structure and formation energy", "method": {"name": "r²SCAN", "program": "dft", "known_error": "On alloys and other crystals with few anions or none in our tests, it missed measured formation enthalpies by 0.05 eV per atom and volumes by 1.5% on average. Its competing phases and elements may have used any of our builds. Put on one zero, their energies agreed within 0.13 meV per atom in nine of ten, but about one magnetic run in fifty ended in another state."}, "notes": ["A learned potential took the relaxation's first steps, and DFT finished it. No distortion of lower symmetry was looked for, except any that an order of spins or orbitals brings, so the crystal may be unstable against one.", "The hull is built from a list of measured and predicted phases of these elements, in the same method. Most of those were relaxed by a learned potential and then loosely by DFT, which in a few left the potential's cell as it was.", "The states at the Fermi level are averaged over about 0.1 eV.", "A label such as Sr1 counts that element's sites, in the structure's order.", "The formation energy is relative to fcc Sr (ferromagnetic in r²SCAN, unlike the real metal; the moments lower that metal by about 8 meV per Sr atom), diamond Ge and diamond Si.", "Our list of phases has no other structure of this formula, so none was compared."], "structure": {"cell": {"a": 11.973, "b": 4.509, "c": 10.625, "beta": 114.36}, "sites": [["Sr", "4i", 0.1076, 0, 0.4088], ["Sr", "4i", 0.2803, 0, 0.8474], ["Ge", "4i", 0.0613, 0, 0.9293], ["Ge", "4i", 0.3956, 0, 0.3818], ["Si", "4i", 0.4707, 0, 0.1985]], "relaxed_in": "r²SCAN", "before_relaxation": {"source": "a calculated one from the Alexandria database", "space_group": "C2/m", "cell": {"a": 11.644, "b": 4.7, "c": 10.694, "beta": 113.93}, "sites": [["Sr", "4i", 0.1036, 0, 0.4087], ["Sr", "4i", 0.287, 0, 0.8519], ["Ge", "4i", 0.0423, 0, 0.9102], ["Ge", "4i", 0.3887, 0, 0.3817], ["Si", "4i", 0.4496, 0, 0.1867]]}}, "values": {"formation_energy_eV_per_atom": -0.533, "energy_above_hull_meV_per_atom": 55, "cohesive_energy_eV_per_atom": 3.74, "band_gap_eV": 0.0, "states_at_fermi_level_per_eV_per_atom": 0.29, "unenhanced_sommerfeld_coefficient_mJ_per_K2_per_mol_of_atoms": 0.68, "density_g_per_cm3": 4.43, "volume_Å3_per_atom": 26.13, "magnetic_order": "none", "dimensions_of_bonding": 3, "is_polar": false, "nearest_neighbours_Å": {"Ge–Si": 2.46, "Ge–Ge": 2.5, "Sr–Ge": 3.08, "Sr–Si": 3.12}, "neighbours": {"Sr1": "2 Si at 3.12 Å, 6 Ge (2 at 3.18, 3 at 3.32 and 1 at 3.58 Å) and 3 Sr (1 at 3.81 and 2 at 3.87 Å)", "Sr2": "5 Ge (1 at 3.08, 2 at 3.26 and 2 at 3.35 Å) and 4 Si (1 at 3.21, 1 at 3.48 and 2 at 3.62 Å) [2 more Ge at 3.84 Å]", "Ge1": "1 Ge at 2.50 Å, 2 Si at 2.58 Å and 4 Sr (1 at 3.08, 2 at 3.26 and 1 at 3.32 Å) [2 more Sr at 3.84 Å]", "Ge2": "1 Si at 2.46 Å, 1 Ge at 2.72 Å (Si–Ge–Ge 104°) and 7 Sr at 3.18 to 3.58 Å", "Si": "3 Ge (1 at 2.46 and 2 at 2.58 Å) and 6 Sr at 3.12 to 3.62 Å"}, "lowest_mixture_of_other_formulas": [{"formula": "SrGe", "space_group": "Cmcm", "share_of_atoms": 0.4, "formation_energy_eV_per_atom": -0.721, "structure_is_from": "the Materials Project"}, {"formula": "SrGe2", "space_group": "P-3m1", "share_of_atoms": 0.3, "formation_energy_eV_per_atom": -0.572, "structure_is_from": "the Materials Project"}, {"formula": "SrSi2", "space_group": "P4_132", "share_of_atoms": 0.3, "formation_energy_eV_per_atom": -0.424, "structure_is_from": "the Materials Project"}], "energy_above_that_mixture_meV_per_atom": 55}, "notes_on_the_results": {"notes": ["No moments survive from a start with parallel spins.", "Its electrons could fill whole bands, but these overlap the next by at least 0.70 eV."]}, "run_times": {"relaxation_and_ground_state": ["The learned potential PET-MAD, first guess at the structure, which DFT may not use (10 atoms): 16 s on 4 vCPUs (AMD EPYC).", "r²SCAN single point, 2 runs (10 atoms): 12 s (128 k-points, light settings) and 16 s (50 k-points, spin-polarised) on 4 vCPUs (AMD EPYC).", "r²SCAN single point, 2 runs (10 atoms): 8 s (128 k-points, spin-polarised, light settings) and 12 s (400 k-points) on 16 vCPUs (AMD EPYC).", "r²SCAN relaxation (10 atoms, 144 k-points, 9 steps): 17 s on 16 vCPUs (AMD EPYC).", "r²SCAN single point with band energies, 3 runs (10 atoms, 200 k-points): from 8 s (bands at 26 k-points) to 20 s (bands at 282 k-points) on 16 vCPUs (AMD EPYC), summing to 37 s.", "Together these used 23 vCPU-minutes."]}}